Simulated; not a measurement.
{"material": "amorphous Sr₀.₈Hf₀.₂O₁.₂ on GaN", "family": "amorphous insulators on GaN and silicon carbide", "design": {"channel": "GaN", "host": "Sr", "guest": "Hf", "share": 0.2, "nitrogen": 0}, "what": "one periodic stack of amorphous Sr₀.₈Hf₀.₂O₁.₂ and GaN(0001), with two interfaces", "formula": "Ga120Hf10Sr40H18N120O69", "method": "Quenched from the melt with the learned potential PET-MAD, and partly relaxed in r²SCAN with the channel's inner planes held. The barriers use this stack's line-up, HSE06 edges for the channel, and dielectric-dependent PBE0 edges for the vibrating glass. The channel is two mirrored halves, whose backs are capped with hydrogen and face each other across a gap.", "check_against_measurements": {"summary": "Barriers for holes were compared with 18 photoemission values from three groups, mostly of simple oxides on GaN. A change of insulator within one group's values was 0.63 eV off, against 1.03 eV for predicting no change, but among the metal oxides alone it was hardly better than predicting no change. Barriers for electrons failed the same check (1.6 eV off, no better than no change), and oxynitrides, the interface's own dipole and the other properties are unchecked.", "properties": {"barrier for holes": {"bar": "missed, with an error in a change of 0.63 eV, where 0.5 was allowed and predicting no change gives 1.03", "least_change_taken_as_resolved": "0.65 eV"}}, "failed": {"barrier for electrons": "an error in a change of 1.63 eV, against a bar of 0.50 and 1.60 for predicting no change"}}, "known_limit": "Against 12 measured cases on GaN and SiC, ten of this method's conduction edges were within about 0.8 eV, as often high as low. MgO's was about 3 eV too low, and that of an oxide of Al and Ti 1.5 eV too high. So a change in the barrier for electrons between insulators was no better than predicting none.", "caveats": ["By our own rule, a cell is partly crystallised if its cations' strongest Bragg peak is over half a perfect crystal's. Glassy ones have 0.15 to 0.4 of it, and some lie between.", "The hybrid's gaps of these glasses can miss those of real films by about 2 eV either way. Silica's is 9.9 eV against a measured 8.9 (Afanas'ev and Stesmans, 2000), and MgO's barriers on GaN are 2.3 eV for holes and 0.1 for electrons, against a measured 1.2 and 2.8 (Supardan and colleagues, 2019)."], "quench_ps": 13.8, "partly_crystallised": false, "strongest_bragg_peak_of_the_cations": 0.373, "barriers_ev": {"electrons": 1.935, "holes": -0.274}, "r2scan_gap_at_one_k_point_ev": 0.924, "largest_force_left_ev_angstrom": 0.421, "structure_from_learned_potential": {"lattice_angstrom": [[9.567, 5.524, 0.0], [-9.567, 5.524, 0.0], [0.0, 0.0, 54.903]], "sites_fractional": [["Ga", 0.9933, 0.4886, 0.5126], ["Ga", 0.1655, 0.8316, 0.5052], ["Ga", 0.9937, 0.0061, 0.5132], ["Ga", 0.1725, 0.3362, 0.5119], ["Ga", 0.326, 0.6684, 0.5137], ["Ga", 0.3289, 0.1562, 0.5123], ["Ga", 0.5024, 0.5021, 0.5043], ["Ga", 0.6579, 0.8172, 0.5143], ["Ga", 0.5122, 0.0025, 0.5135], ["Ga", 0.667, 0.3422, 0.5126], ["Ga", 0.8471, 0.6666, 0.5134], ["Ga", 0.8309, 0.1643, 0.5034], ["N", 0.1575, 0.6591, 0.4993], ["N", 0.34, 0.995, 0.4995], ["N", 0.1664, 0.1662, 0.5002], ["N", 0.336, 0.5071, 0.4993], ["N", 0.4977, 0.8288, 0.5009], ["N", 0.4938, 0.3282, 0.4995], ["N", 0.6772, 0.664, 0.4993], ["N", 0.8206, 0.9898, 0.4993], ["N", 0.6672, 0.1749, 0.4991], ["N", 0.8355, 0.4989, 0.4992], ["N", 0.0019, 0.8419, 0.4997], ["N", 0.0039, 0.3294, 0.4984], ["Ga", 0.1657, 0.664, 0.4635], ["Ga", 0.3359, 0.0007, 0.4635], ["Ga", 0.1665, 0.1664, 0.4646], ["Ga", 0.332, 0.5013, 0.4633], ["Ga", 0.4998, 0.8326, 0.4651], ["Ga", 0.4994, 0.3308, 0.4634], ["Ga", 0.6705, 0.6688, 0.4635], ["Ga", 0.8317, 0.9961, 0.4634], ["Ga", 0.6642, 0.1677, 0.4632], ["Ga", 0.8338, 0.5001, 0.4642], ["Ga", 0.9984, 0.8343, 0.4636], ["Ga", 0.0025, 0.3351, 0.4629], ["N", 0.0, 0.5, 0.4521], ["N", 0.1667, 0.8333, 0.4521], ["N", 0.0, 0.0, 0.4521], ["N", 0.1667, 0.3333, 0.4521], ["N", 0.3333, 0.6667, 0.4521], ["N", 0.3333, 0.1667, 0.4521], ["N", 0.5, 0.5, 0.4521], ["N", 0.6667, 0.8333, 0.4521], ["N", 0.5, 0.0, 0.4521], ["N", 0.6667, 0.3333, 0.4521], ["N", 0.8333, 0.6667, 0.4521], ["N", 0.8333, 0.1667, 0.4521], ["Ga", 0.0, 0.5, 0.4164], ["Ga", 0.1667, 0.8333, 0.4164], ["Ga", 0.0, 0.0, 0.4164], ["Ga", 0.1667, 0.3333, 0.4164], ["Ga", 0.3333, 0.6667, 0.4164], ["Ga", 0.3333, 0.1667, 0.4164], ["Ga", 0.5, 0.5, 0.4164], ["Ga", 0.6667, 0.8333, 0.4164], ["Ga", 0.5, 0.0, 0.4164], ["Ga", 0.6667, 0.3333, 0.4164], ["Ga", 0.8333, 0.6667, 0.4164], ["Ga", 0.8333, 0.1667, 0.4164], ["N", 0.1667, 0.6667, 0.4048], ["N", 0.3333, 1.0, 0.4048], ["N", 0.1667, 0.1667, 0.4048], ["N", 0.3333, 0.5, 0.4048], ["N", 0.5, 0.8333, 0.4048], ["N", 0.5, 0.3333, 0.4048], ["N", 0.6667, 0.6667, 0.4048], ["N", 0.8333, 1.0, 0.4048], ["N", 0.6667, 0.1667, 0.4048], ["N", 0.8333, 0.5, 0.4048], ["N", 0.0, 0.8333, 0.4048], ["N", 1.0, 0.3333, 0.4048], ["Ga", 0.1667, 0.6667, 0.3691], ["Ga", 0.3333, 1.0, 0.3691], ["Ga", 0.1667, 0.1667, 0.3691], ["Ga", 0.3333, 0.5, 0.3691], ["Ga", 0.5, 0.8333, 0.3691], ["Ga", 0.5, 0.3333, 0.3691], ["Ga", 0.6667, 0.6667, 0.3691], ["Ga", 0.8333, 1.0, 0.3691], ["Ga", 0.6667, 0.1667, 0.3691], ["Ga", 0.8333, 0.5, 0.3691], ["Ga", 0.0, 0.8333, 0.3691], ["Ga", 1.0, 0.3333, 0.3691], ["N", 0.0, 0.5, 0.3575], ["N", 0.1667, 0.8333, 0.3575], ["N", 0.0, 0.0, 0.3575], ["N", 0.1667, 0.3333, 0.3575], ["N", 0.3333, 0.6667, 0.3575], ["N", 0.3333, 0.1667, 0.3575], ["N", 0.5, 0.5, 0.3575], ["N", 0.6667, 0.8333, 0.3575], ["N", 0.5, 0.0, 0.3575], ["N", 0.6667, 0.3333, 0.3575], ["N", 0.8333, 0.6667, 0.3575], ["N", 0.8333, 0.1667, 0.3575], ["Ga", 0.0, 0.5, 0.3218], ["Ga", 0.1667, 0.8333, 0.3218], ["Ga", 0.0, 0.0, 0.3218], ["Ga", 0.1667, 0.3333, 0.3218], ["Ga", 0.3333, 0.6667, 0.3218], ["Ga", 0.3333, 0.1667, 0.3218], ["Ga", 0.5, 0.5, 0.3218], ["Ga", 0.6667, 0.8333, 0.3218], ["Ga", 0.5, 0.0, 0.3218], ["Ga", 0.6667, 0.3333, 0.3218], ["Ga", 0.8333, 0.6667, 0.3218], ["Ga", 0.8333, 0.1667, 0.3218], ["N", 0.1667, 0.6667, 0.3102], ["N", 0.3333, 1.0, 0.3102], ["N", 0.1667, 0.1667, 0.3102], ["N", 0.3333, 0.5, 0.3102], ["N", 0.5, 0.8333, 0.3102], ["N", 0.5, 0.3333, 0.3102], ["N", 0.6667, 0.6667, 0.3102], ["N", 0.8333, 1.0, 0.3102], ["N", 0.6667, 0.1667, 0.3102], ["N", 0.8333, 0.5, 0.3102], ["N", 0.0, 0.8333, 0.3102], ["N", 1.0, 0.3333, 0.3102], ["H", 0.3333, 1.0, 0.2916], ["H", 0.1667, 0.1667, 0.2916], ["H", 0.3333, 0.5, 0.2916], ["H", 0.5, 0.8333, 0.2916], ["H", 0.6667, 0.6667, 0.2916], ["H", 0.6667, 0.1667, 0.2916], ["H", 0.8333, 0.5, 0.2916], ["H", 0.0, 0.8333, 0.2916], ["H", 1.0, 0.3333, 0.2916], ["Ga", 0.0028, 0.5143, 0.9989], ["Ga", 0.187, 0.8347, 0.0017], ["Ga", 0.0065, 0.0052, 0.998], ["Ga", 0.1661, 0.3362, 0.9983], ["Ga", 0.3352, 0.6838, 0.0022], ["Ga", 0.3413, 0.1764, 0.0016], ["Ga", 0.5071, 0.5048, 0.9964], ["Ga", 0.6689, 0.8396, 0.9972], ["Ga", 0.4855, 0.9827, 0.0033], ["Ga", 0.6698, 0.3302, 0.997], ["Ga", 0.8364, 0.6686, 0.0054], ["Ga", 0.83, 0.1642, 0.0056], ["N", 0.1651, 0.6642, 0.0146], ["N", 0.3351, 0.0097, 0.0141], ["N", 0.1689, 0.1719, 0.0114], ["N", 0.3357, 0.5081, 0.0089], ["N", 0.5084, 0.8321, 0.014], ["N", 0.5103, 0.3423, 0.0111], ["N", 0.6712, 0.6739, 0.0106], ["N", 0.8398, 0.0012, 0.0114], ["N", 0.6583, 0.1575, 0.0113], ["N", 0.8318, 0.4993, 0.0118], ["N", 0.0105, 0.8363, 0.0094], ["N", 0.9968, 0.3379, 0.0101], ["Ga", 0.1663, 0.6659, 0.0489], ["Ga", 0.3334, 0.0017, 0.0488], ["Ga", 0.167, 0.1674, 0.0469], ["Ga", 0.3343, 0.501, 0.0461], ["Ga", 0.5015, 0.8328, 0.0486], ["Ga", 0.5023, 0.3355, 0.0466], ["Ga", 0.6646, 0.6671, 0.047], ["Ga", 0.8337, 0.9979, 0.0474], ["Ga", 0.6642, 0.1663, 0.0477], ["Ga", 0.8329, 0.4981, 0.0475], ["Ga", 0.003, 0.8354, 0.0473], ["Ga", 0.002, 0.3359, 0.0472], ["N", 0.0, 0.5, 0.059], ["N", 0.1667, 0.8333, 0.059], ["N", 0.0, 0.0, 0.059], ["N", 0.1667, 0.3333, 0.059], ["N", 0.3333, 0.6667, 0.059], ["N", 0.3333, 0.1667, 0.059], ["N", 0.5, 0.5, 0.059], ["N", 0.6667, 0.8333, 0.059], ["N", 0.5, 0.0, 0.059], ["N", 0.6667, 0.3333, 0.059], ["N", 0.8333, 0.6667, 0.059], ["N", 0.8333, 0.1667, 0.059], ["Ga", 0.0, 0.5, 0.0946], ["Ga", 0.1667, 0.8333, 0.0946], ["Ga", 0.0, 0.0, 0.0946], ["Ga", 0.1667, 0.3333, 0.0946], ["Ga", 0.3333, 0.6667, 0.0946], ["Ga", 0.3333, 0.1667, 0.0946], ["Ga", 0.5, 0.5, 0.0946], ["Ga", 0.6667, 0.8333, 0.0946], ["Ga", 0.5, 0.0, 0.0946], ["Ga", 0.6667, 0.3333, 0.0946], ["Ga", 0.8333, 0.6667, 0.0946], ["Ga", 0.8333, 0.1667, 0.0946], ["N", 0.1667, 0.6667, 0.1063], ["N", 0.3333, 1.0, 0.1063], ["N", 0.1667, 0.1667, 0.1063], ["N", 0.3333, 0.5, 0.1063], ["N", 0.5, 0.8333, 0.1063], ["N", 0.5, 0.3333, 0.1063], ["N", 0.6667, 0.6667, 0.1063], ["N", 0.8333, 1.0, 0.1063], ["N", 0.6667, 0.1667, 0.1063], ["N", 0.8333, 0.5, 0.1063], ["N", 0.0, 0.8333, 0.1063], ["N", 1.0, 0.3333, 0.1063], ["Ga", 0.1667, 0.6667, 0.1419], ["Ga", 0.3333, 1.0, 0.1419], ["Ga", 0.1667, 0.1667, 0.1419], ["Ga", 0.3333, 0.5, 0.1419], ["Ga", 0.5, 0.8333, 0.1419], ["Ga", 0.5, 0.3333, 0.1419], ["Ga", 0.6667, 0.6667, 0.1419], ["Ga", 0.8333, 1.0, 0.1419], ["Ga", 0.6667, 0.1667, 0.1419], ["Ga", 0.8333, 0.5, 0.1419], ["Ga", 0.0, 0.8333, 0.1419], ["Ga", 1.0, 0.3333, 0.1419], ["N", 0.0, 0.5, 0.1536], ["N", 0.1667, 0.8333, 0.1536], ["N", 0.0, 0.0, 0.1536], ["N", 0.1667, 0.3333, 0.1536], ["N", 0.3333, 0.6667, 0.1536], ["N", 0.3333, 0.1667, 0.1536], ["N", 0.5, 0.5, 0.1536], ["N", 0.6667, 0.8333, 0.1536], ["N", 0.5, 0.0, 0.1536], ["N", 0.6667, 0.3333, 0.1536], ["N", 0.8333, 0.6667, 0.1536], ["N", 0.8333, 0.1667, 0.1536], ["Ga", 0.0, 0.5, 0.1892], ["Ga", 0.1667, 0.8333, 0.1892], ["Ga", 0.0, 0.0, 0.1892], ["Ga", 0.1667, 0.3333, 0.1892], ["Ga", 0.3333, 0.6667, 0.1892], ["Ga", 0.3333, 0.1667, 0.1892], ["Ga", 0.5, 0.5, 0.1892], ["Ga", 0.6667, 0.8333, 0.1892], ["Ga", 0.5, 0.0, 0.1892], ["Ga", 0.6667, 0.3333, 0.1892], ["Ga", 0.8333, 0.6667, 0.1892], ["Ga", 0.8333, 0.1667, 0.1892], ["N", 0.1667, 0.6667, 0.2009], ["N", 0.3333, 1.0, 0.2009], ["N", 0.1667, 0.1667, 0.2009], ["N", 0.3333, 0.5, 0.2009], ["N", 0.5, 0.8333, 0.2009], ["N", 0.5, 0.3333, 0.2009], ["N", 0.6667, 0.6667, 0.2009], ["N", 0.8333, 1.0, 0.2009], ["N", 0.6667, 0.1667, 0.2009], ["N", 0.8333, 0.5, 0.2009], ["N", 0.0, 0.8333, 0.2009], ["N", 1.0, 0.3333, 0.2009], ["H", 0.3333, 1.0, 0.2195], ["H", 0.1667, 0.1667, 0.2195], ["H", 0.3333, 0.5, 0.2195], ["H", 0.5, 0.8333, 0.2195], ["H", 0.6667, 0.6667, 0.2195], ["H", 0.6667, 0.1667, 0.2195], ["H", 0.8333, 0.5, 0.2195], ["H", 0.0, 0.8333, 0.2195], ["H", 1.0, 0.3333, 0.2195], ["O", 0.8326, 0.1626, 0.644], ["O", 0.3983, 0.953, 0.5968], ["O", 0.3365, 0.8415, 0.9801], ["O", 0.732, 0.9599, 0.5934], ["O", 0.1682, 0.1911, 0.6431], ["O", 0.1398, 0.7481, 0.8749], ["O", 0.1751, 0.5226, 0.9127], ["O", 0.2607, 0.2932, 0.9208], ["O", 0.4137, 0.1106, 0.8503], ["Sr", 0.4623, 0.6697, 0.7137], ["Hf", 0.7319, 0.223, 0.9014], ["O", 0.0742, 0.3085, 0.5902], ["Sr", 0.153, 0.9166, 0.8402], ["O", 0.4042, 0.7216, 0.8689], ["O", 0.6417, 0.8419, 0.8224], ["Hf", 0.1985, 0.1566, 0.9481], ["O", 0.0729, 0.9596, 0.5945], ["Sr", 0.4397, 0.4483, 0.7835], ["Sr", 0.3216, 0.1058, 0.6252], ["O", 0.9627, 0.4224, 0.5441], ["O", 0.5806, 0.0308, 0.5445], ["O", 0.3437, 0.574, 0.8044], ["Hf", 0.7876, 0.8425, 0.8018], ["Sr", 0.4722, 0.8085, 0.7884], ["Sr", 0.0377, 0.217, 0.6765], ["O", 0.0123, 0.0075, 0.9644], ["O", 0.9398, 0.1921, 0.8296], ["O", 0.842, 0.9862, 0.7755], ["O", 0.5004, 0.1838, 0.7157], ["Sr", 0.4347, 0.0247, 0.9451], ["O", 0.9781, 0.4647, 0.8118], ["Hf", 0.1278, 0.2114, 0.8358], ["O", 0.5209, 0.4346, 0.7393], ["Sr", 0.7953, 0.9958, 0.7266], ["Sr", 0.5138, 0.1723, 0.5715], ["O", 0.8629, 0.2199, 0.7043], ["O", 0.7048, 0.2006, 0.8659], ["O", 0.8459, 0.1474, 0.916], ["Sr", 0.2836, 0.401, 0.6198], ["O", 0.8356, 0.4132, 0.9134], ["O", 0.6634, 0.389, 0.5445], ["O", 0.2057, 0.3751, 0.5441], ["Sr", 0.5205, 0.4966, 0.5689], ["O", 0.8474, 0.7008, 0.9239], ["O", 0.7132, 0.3163, 0.9659], ["Sr", 0.3967, 0.9342, 0.7323], ["O", 0.5348, 0.3945, 0.8196], ["O", 0.5212, 0.5116, 0.9638], ["O", 0.6827, 0.6644, 0.7839], ["Sr", 0.6633, 0.4549, 0.936], ["O", 0.9176, 0.6786, 0.5443], ["Hf", 0.8716, 0.3284, 0.8393], ["O", 0.7479, 0.575, 0.5867], ["O", 0.7052, 0.7622, 0.7193], ["Sr", 0.331, 0.2786, 0.7114], ["O", 0.3882, 0.2948, 0.5954], ["Sr", 0.0947, 0.3066, 0.8899], ["Sr", 0.8416, 0.8234, 0.5726], ["Sr", 0.1563, 0.546, 0.7794], ["O", 0.085, 0.1476, 0.722], ["O", 0.7445, 0.4036, 0.763], ["Sr", 0.8154, 0.9022, 0.9348], ["O", 0.3201, 0.1152, 0.5442], ["Sr", 0.7466, 0.6227, 0.7432], ["Sr", 0.8091, 0.2133, 0.7827], ["Sr", 0.3346, 0.5193, 0.9425], ["O", 0.056, 0.3181, 0.7667], ["O", 0.1942, 0.134, 0.8103], ["O", 0.3516, 0.1694, 0.9685], ["O", 0.5559, 0.0895, 0.7644], ["Sr", 0.0691, 0.3691, 0.725], ["O", 0.0355, 0.5781, 0.9679], ["Sr", 0.7943, 0.5331, 0.8046], ["Sr", 0.7868, 0.3393, 0.6285], ["Sr", 0.5925, 0.9918, 0.6256], ["O", 0.2422, 0.3969, 0.8506], ["O", 0.3354, 0.707, 0.7496], ["O", 0.3305, 0.8608, 0.8159], ["Sr", 0.4165, 0.1101, 0.8021], ["Sr", 0.895, 0.5847, 0.8822], ["Hf", 0.8453, 0.4949, 0.5683], ["O", 0.2086, 0.0151, 0.9282], ["Hf", 0.5538, 0.2656, 0.7489], ["O", 0.1536, 0.3203, 0.9651], ["Hf", 0.5812, 0.3082, 0.8475], ["O", 0.7879, 0.4633, 0.8463], ["O", 0.2766, 0.6742, 0.5455], ["Sr", 0.1743, 0.1686, 0.5681], ["O", 0.0444, 0.5766, 0.5841], ["Sr", 0.4934, 0.8199, 0.5709], ["O", 0.9573, 0.0291, 0.5445], ["O", 0.6239, 0.7401, 0.5449], ["Hf", 0.2644, 0.7002, 0.8936], ["Sr", 0.1714, 0.8295, 0.5764], ["O", 0.369, 0.202, 0.7653], ["O", 0.5498, 0.1797, 0.9136], ["Sr", 0.6447, 0.1426, 0.6857], ["Sr", 0.4851, 0.5632, 0.847], ["O", 0.761, 0.3057, 0.5861], ["Sr", 0.5363, 0.9638, 0.8465], ["O", 0.659, 0.8738, 0.9658], ["O", 0.5598, 0.1724, 0.6426], ["Sr", 0.1018, 0.1294, 0.7675], ["O", 0.3432, 0.5702, 0.5871], ["O", 0.9232, 0.8006, 0.8172], ["O", 0.1186, 0.1023, 0.8643], ["O", 0.5357, 0.3972, 0.8741], ["O", 0.6752, 0.2205, 0.8188], ["Sr", 0.2034, 0.6002, 0.8375], ["Sr", 0.3369, 0.1664, 0.8907], ["Sr", 0.8323, 0.1574, 0.5645], ["Sr", 0.0748, 0.764, 0.9377], ["O", 0.5437, 0.9181, 0.7047], ["O", 0.258, 0.4367, 0.6963], ["Sr", 0.953, 0.363, 0.9463], ["Hf", 0.159, 0.4899, 0.5691], ["O", 0.0018, 0.4284, 0.8662], ["Sr", 0.9592, 0.0853, 0.6179], ["O", 0.3319, 0.8218, 0.9211]]}, "structure_after_r2scan": {"lattice_angstrom": [[9.567, 5.524, 0.0], [-9.567, 5.524, 0.0], [0.0, 0.0, 54.903]], "sites_fractional": [["Ga", 0.9942, 0.4879, 0.5127], ["Ga", 0.1659, 0.8308, 0.506], ["Ga", 0.9946, 0.0053, 0.513], ["Ga", 0.1734, 0.3353, 0.5118], ["Ga", 0.3266, 0.6671, 0.5138], ["Ga", 0.331, 0.1564, 0.5123], ["Ga", 0.5041, 0.5033, 0.5053], ["Ga", 0.6587, 0.8163, 0.514], ["Ga", 0.5129, 0.0014, 0.5136], ["Ga", 0.6677, 0.3415, 0.5126], ["Ga", 0.848, 0.6652, 0.5132], ["Ga", 0.8317, 0.1644, 0.5044], ["N", 0.1584, 0.6587, 0.4994], ["N", 0.3403, 0.9941, 0.4995], ["N", 0.1677, 0.1656, 0.5001], ["N", 0.3369, 0.5065, 0.4993], ["N", 0.4982, 0.8279, 0.5008], ["N", 0.4954, 0.3294, 0.4996], ["N", 0.6786, 0.6637, 0.4991], ["N", 0.8216, 0.9904, 0.4993], ["N", 0.6679, 0.1742, 0.4992], ["N", 0.8363, 0.4978, 0.4991], ["N", 0.0026, 0.841, 0.4997], ["N", 0.0047, 0.3288, 0.4985], ["Ga", 0.1656, 0.6641, 0.4638], ["Ga", 0.3358, 0.0003, 0.4638], ["Ga", 0.1667, 0.1665, 0.4647], ["Ga", 0.3325, 0.5014, 0.4636], ["Ga", 0.4997, 0.8325, 0.4652], ["Ga", 0.4994, 0.3313, 0.4637], ["Ga", 0.6704, 0.6684, 0.4636], ["Ga", 0.8315, 0.9964, 0.4637], ["Ga", 0.6647, 0.1678, 0.4636], ["Ga", 0.8338, 0.5, 0.4643], ["Ga", 0.9988, 0.8344, 0.4639], ["Ga", 0.0023, 0.3347, 0.4632], ["N", 0.0, 0.5, 0.4521], ["N", 0.1667, 0.8333, 0.4521], ["N", 0.0, 0.0, 0.4521], ["N", 0.1667, 0.3333, 0.4521], ["N", 0.3333, 0.6667, 0.4521], ["N", 0.3333, 0.1667, 0.4521], ["N", 0.5, 0.5, 0.4521], ["N", 0.6667, 0.8333, 0.4521], ["N", 0.5, 0.0, 0.4521], ["N", 0.6667, 0.3333, 0.4521], ["N", 0.8333, 0.6667, 0.4521], ["N", 0.8333, 0.1667, 0.4521], ["Ga", 0.0, 0.5, 0.4164], ["Ga", 0.1667, 0.8333, 0.4164], ["Ga", 0.0, 0.0, 0.4164], ["Ga", 0.1667, 0.3333, 0.4164], ["Ga", 0.3333, 0.6667, 0.4164], ["Ga", 0.3333, 0.1667, 0.4164], ["Ga", 0.5, 0.5, 0.4164], ["Ga", 0.6667, 0.8333, 0.4164], ["Ga", 0.5, 0.0, 0.4164], ["Ga", 0.6667, 0.3333, 0.4164], ["Ga", 0.8333, 0.6667, 0.4164], ["Ga", 0.8333, 0.1667, 0.4164], ["N", 0.1667, 0.6667, 0.4048], ["N", 0.3333, 1.0, 0.4048], ["N", 0.1667, 0.1667, 0.4048], ["N", 0.3333, 0.5, 0.4048], ["N", 0.5, 0.8333, 0.4048], ["N", 0.5, 0.3333, 0.4048], ["N", 0.6667, 0.6667, 0.4048], ["N", 0.8333, 1.0, 0.4048], ["N", 0.6667, 0.1667, 0.4048], ["N", 0.8333, 0.5, 0.4048], ["N", 0.0, 0.8333, 0.4048], ["N", 1.0, 0.3333, 0.4048], ["Ga", 0.1667, 0.6667, 0.3691], ["Ga", 0.3333, 1.0, 0.3691], ["Ga", 0.1667, 0.1667, 0.3691], ["Ga", 0.3333, 0.5, 0.3691], ["Ga", 0.5, 0.8333, 0.3691], ["Ga", 0.5, 0.3333, 0.3691], ["Ga", 0.6667, 0.6667, 0.3691], ["Ga", 0.8333, 1.0, 0.3691], ["Ga", 0.6667, 0.1667, 0.3691], ["Ga", 0.8333, 0.5, 0.3691], ["Ga", 0.0, 0.8333, 0.3691], ["Ga", 1.0, 0.3333, 0.3691], ["N", 0.0, 0.5, 0.3575], ["N", 0.1667, 0.8333, 0.3575], ["N", 0.0, 0.0, 0.3575], ["N", 0.1667, 0.3333, 0.3575], ["N", 0.3333, 0.6667, 0.3575], ["N", 0.3333, 0.1667, 0.3575], ["N", 0.5, 0.5, 0.3575], ["N", 0.6667, 0.8333, 0.3575], ["N", 0.5, 0.0, 0.3575], ["N", 0.6667, 0.3333, 0.3575], ["N", 0.8333, 0.6667, 0.3575], ["N", 0.8333, 0.1667, 0.3575], ["Ga", 0.0, 0.5, 0.3218], ["Ga", 0.1667, 0.8333, 0.3218], ["Ga", 0.0, 0.0, 0.3218], ["Ga", 0.1667, 0.3333, 0.3218], ["Ga", 0.3333, 0.6667, 0.3218], ["Ga", 0.3333, 0.1667, 0.3218], ["Ga", 0.5, 0.5, 0.3218], ["Ga", 0.6667, 0.8333, 0.3218], ["Ga", 0.5, 0.0, 0.3218], ["Ga", 0.6667, 0.3333, 0.3218], ["Ga", 0.8333, 0.6667, 0.3218], ["Ga", 0.8333, 0.1667, 0.3218], ["N", 0.1667, 0.6667, 0.3102], ["N", 0.3333, 1.0, 0.3102], ["N", 0.1667, 0.1667, 0.3102], ["N", 0.3333, 0.5, 0.3102], ["N", 0.5, 0.8333, 0.3102], ["N", 0.5, 0.3333, 0.3102], ["N", 0.6667, 0.6667, 0.3102], ["N", 0.8333, 1.0, 0.3102], ["N", 0.6667, 0.1667, 0.3102], ["N", 0.8333, 0.5, 0.3102], ["N", 0.0, 0.8333, 0.3102], ["N", 1.0, 0.3333, 0.3102], ["H", 0.3333, 1.0, 0.2916], ["H", 0.1667, 0.1667, 0.2916], ["H", 0.3333, 0.5, 0.2916], ["H", 0.5, 0.8333, 0.2916], ["H", 0.6667, 0.6667, 0.2916], ["H", 0.6667, 0.1667, 0.2916], ["H", 0.8333, 0.5, 0.2916], ["H", 0.0, 0.8333, 0.2916], ["H", 1.0, 0.3333, 0.2916], ["Ga", 0.9988, 0.515, 0.9984], ["Ga", 0.183, 0.8311, 0.0004], ["Ga", 0.002, 0.004, 0.998], ["Ga", 0.1633, 0.335, 0.9978], ["Ga", 0.3333, 0.6829, 0.0018], ["Ga", 0.3374, 0.1724, 0.0003], ["Ga", 0.4992, 0.5037, 0.9963], ["Ga", 0.6649, 0.8404, 0.9977], ["Ga", 0.4848, 0.9813, 0.0015], ["Ga", 0.6671, 0.3313, 0.9975], ["Ga", 0.8348, 0.6673, 0.0045], ["Ga", 0.8271, 0.1629, 0.0046], ["N", 0.163, 0.6634, 0.0143], ["N", 0.3331, 0.0067, 0.0132], ["N", 0.1668, 0.1705, 0.0111], ["N", 0.3309, 0.5065, 0.0095], ["N", 0.5043, 0.8315, 0.0142], ["N", 0.5044, 0.3402, 0.0107], ["N", 0.6686, 0.6727, 0.0101], ["N", 0.8372, 0.001, 0.0118], ["N", 0.6563, 0.1573, 0.011], ["N", 0.8293, 0.4991, 0.0124], ["N", 0.0082, 0.836, 0.0094], ["N", 0.9941, 0.3376, 0.0098], ["Ga", 0.1662, 0.666, 0.0485], ["Ga", 0.3333, 0.0015, 0.0479], ["Ga", 0.1669, 0.1674, 0.0465], ["Ga", 0.3333, 0.501, 0.0459], ["Ga", 0.5008, 0.8331, 0.0484], ["Ga", 0.5012, 0.3349, 0.0462], ["Ga", 0.6646, 0.6671, 0.0466], ["Ga", 0.8337, 0.9985, 0.0473], ["Ga", 0.6636, 0.1656, 0.0472], ["Ga", 0.8328, 0.4985, 0.0475], ["Ga", 0.0029, 0.8353, 0.0468], ["Ga", 0.0013, 0.3358, 0.0466], ["N", 0.0, 0.5, 0.059], ["N", 0.1667, 0.8333, 0.059], ["N", 0.0, 0.0, 0.059], ["N", 0.1667, 0.3333, 0.059], ["N", 0.3333, 0.6667, 0.059], ["N", 0.3333, 0.1667, 0.059], ["N", 0.5, 0.5, 0.059], ["N", 0.6667, 0.8333, 0.059], ["N", 0.5, 0.0, 0.059], ["N", 0.6667, 0.3333, 0.059], ["N", 0.8333, 0.6667, 0.059], ["N", 0.8333, 0.1667, 0.059], ["Ga", 0.0, 0.5, 0.0946], ["Ga", 0.1667, 0.8333, 0.0946], ["Ga", 0.0, 0.0, 0.0946], ["Ga", 0.1667, 0.3333, 0.0946], ["Ga", 0.3333, 0.6667, 0.0946], ["Ga", 0.3333, 0.1667, 0.0946], ["Ga", 0.5, 0.5, 0.0946], ["Ga", 0.6667, 0.8333, 0.0946], ["Ga", 0.5, 0.0, 0.0946], ["Ga", 0.6667, 0.3333, 0.0946], ["Ga", 0.8333, 0.6667, 0.0946], ["Ga", 0.8333, 0.1667, 0.0946], ["N", 0.1667, 0.6667, 0.1063], ["N", 0.3333, 1.0, 0.1063], ["N", 0.1667, 0.1667, 0.1063], ["N", 0.3333, 0.5, 0.1063], ["N", 0.5, 0.8333, 0.1063], ["N", 0.5, 0.3333, 0.1063], ["N", 0.6667, 0.6667, 0.1063], ["N", 0.8333, 1.0, 0.1063], ["N", 0.6667, 0.1667, 0.1063], ["N", 0.8333, 0.5, 0.1063], ["N", 0.0, 0.8333, 0.1063], ["N", 1.0, 0.3333, 0.1063], ["Ga", 0.1667, 0.6667, 0.1419], ["Ga", 0.3333, 1.0, 0.1419], ["Ga", 0.1667, 0.1667, 0.1419], ["Ga", 0.3333, 0.5, 0.1419], ["Ga", 0.5, 0.8333, 0.1419], ["Ga", 0.5, 0.3333, 0.1419], ["Ga", 0.6667, 0.6667, 0.1419], ["Ga", 0.8333, 1.0, 0.1419], ["Ga", 0.6667, 0.1667, 0.1419], ["Ga", 0.8333, 0.5, 0.1419], ["Ga", 0.0, 0.8333, 0.1419], ["Ga", 1.0, 0.3333, 0.1419], ["N", 0.0, 0.5, 0.1536], ["N", 0.1667, 0.8333, 0.1536], ["N", 0.0, 0.0, 0.1536], ["N", 0.1667, 0.3333, 0.1536], ["N", 0.3333, 0.6667, 0.1536], ["N", 0.3333, 0.1667, 0.1536], ["N", 0.5, 0.5, 0.1536], ["N", 0.6667, 0.8333, 0.1536], ["N", 0.5, 0.0, 0.1536], ["N", 0.6667, 0.3333, 0.1536], ["N", 0.8333, 0.6667, 0.1536], ["N", 0.8333, 0.1667, 0.1536], ["Ga", 0.0, 0.5, 0.1892], ["Ga", 0.1667, 0.8333, 0.1892], ["Ga", 0.0, 0.0, 0.1892], ["Ga", 0.1667, 0.3333, 0.1892], ["Ga", 0.3333, 0.6667, 0.1892], ["Ga", 0.3333, 0.1667, 0.1892], ["Ga", 0.5, 0.5, 0.1892], ["Ga", 0.6667, 0.8333, 0.1892], ["Ga", 0.5, 0.0, 0.1892], ["Ga", 0.6667, 0.3333, 0.1892], ["Ga", 0.8333, 0.6667, 0.1892], ["Ga", 0.8333, 0.1667, 0.1892], ["N", 0.1667, 0.6667, 0.2009], ["N", 0.3333, 1.0, 0.2009], ["N", 0.1667, 0.1667, 0.2009], ["N", 0.3333, 0.5, 0.2009], ["N", 0.5, 0.8333, 0.2009], ["N", 0.5, 0.3333, 0.2009], ["N", 0.6667, 0.6667, 0.2009], ["N", 0.8333, 1.0, 0.2009], ["N", 0.6667, 0.1667, 0.2009], ["N", 0.8333, 0.5, 0.2009], ["N", 0.0, 0.8333, 0.2009], ["N", 1.0, 0.3333, 0.2009], ["H", 0.3333, 1.0, 0.2195], ["H", 0.1667, 0.1667, 0.2195], ["H", 0.3333, 0.5, 0.2195], ["H", 0.5, 0.8333, 0.2195], ["H", 0.6667, 0.6667, 0.2195], ["H", 0.6667, 0.1667, 0.2195], ["H", 0.8333, 0.5, 0.2195], ["H", 0.0, 0.8333, 0.2195], ["H", 1.0, 0.3333, 0.2195], ["O", 0.8343, 0.1518, 0.6414], ["O", 0.4014, 0.9487, 0.5964], ["O", 0.3352, 0.8363, 0.9794], ["O", 0.7321, 0.9503, 0.5927], ["O", 0.1655, 0.1778, 0.6427], ["O", 0.0555, 0.7178, 0.8819], ["O", 0.1186, 0.4705, 0.914], ["O", 0.2421, 0.2777, 0.9197], ["O", 0.3889, 0.0944, 0.8506], ["Sr", 0.4355, 0.6516, 0.712], ["Hf", 0.706, 0.2191, 0.9017], ["O", 0.0746, 0.3024, 0.5898], ["Sr", 0.1086, 0.8812, 0.8414], ["O", 0.3319, 0.6836, 0.8677], ["O", 0.5984, 0.8089, 0.8219], ["Hf", 0.1822, 0.1468, 0.9476], ["O", 0.0749, 0.9544, 0.5934], ["Sr", 0.415, 0.4316, 0.782], ["Sr", 0.3238, 0.0986, 0.6252], ["O", 0.9617, 0.4176, 0.5439], ["O", 0.5825, 0.0273, 0.5444], ["O", 0.3114, 0.5533, 0.7998], ["Hf", 0.7506, 0.8176, 0.8018], ["Sr", 0.4397, 0.7925, 0.7865], ["Sr", 0.0168, 0.1982, 0.6749], ["O", 0.9956, 0.0052, 0.9645], ["O", 0.9112, 0.1748, 0.8318], ["O", 0.8077, 0.964, 0.776], ["O", 0.4667, 0.1615, 0.7154], ["Sr", 0.3808, 0.97, 0.9402], ["O", 0.9496, 0.4424, 0.8108], ["Hf", 0.0913, 0.1765, 0.8355], ["O", 0.4887, 0.4135, 0.738], ["Sr", 0.7687, 0.977, 0.7244], ["Sr", 0.5157, 0.1683, 0.572], ["O", 0.8396, 0.2031, 0.7012], ["O", 0.6844, 0.1899, 0.8665], ["O", 0.8204, 0.1443, 0.9161], ["Sr", 0.2779, 0.3908, 0.6207], ["O", 0.8028, 0.4131, 0.9123], ["O", 0.6644, 0.3867, 0.5446], ["O", 0.2082, 0.3721, 0.544], ["Sr", 0.5213, 0.4922, 0.5705], ["O", 0.7895, 0.6883, 0.9231], ["O", 0.7122, 0.3305, 0.9664], ["Sr", 0.3692, 0.9145, 0.731], ["O", 0.5057, 0.3749, 0.8193], ["O", 0.4967, 0.5101, 0.9638], ["O", 0.6544, 0.6438, 0.7828], ["Sr", 0.6202, 0.4294, 0.9372], ["O", 0.9209, 0.6757, 0.5439], ["Hf", 0.8538, 0.322, 0.8406], ["O", 0.7526, 0.5737, 0.5865], ["O", 0.6786, 0.7421, 0.7172], ["Sr", 0.3038, 0.2611, 0.7093], ["O", 0.3872, 0.2885, 0.5957], ["Sr", 0.0572, 0.2708, 0.8889], ["Sr", 0.8434, 0.8183, 0.5718], ["Sr", 0.1187, 0.5223, 0.776], ["O", 0.0575, 0.1299, 0.7203], ["O", 0.708, 0.3819, 0.7626], ["Sr", 0.7906, 0.9039, 0.9351], ["O", 0.3253, 0.116, 0.544], ["Sr", 0.7148, 0.6011, 0.7419], ["Sr", 0.7759, 0.1929, 0.7831], ["Sr", 0.3129, 0.509, 0.9385], ["O", 0.0158, 0.2926, 0.7646], ["O", 0.1482, 0.0907, 0.8102], ["O", 0.338, 0.1579, 0.9671], ["O", 0.5177, 0.0672, 0.7643], ["Sr", 0.0422, 0.3476, 0.723], ["O", 0.0216, 0.5869, 0.968], ["Sr", 0.7655, 0.5119, 0.8041], ["Sr", 0.7889, 0.33, 0.6289], ["Sr", 0.5969, 0.9849, 0.6258], ["O", 0.2183, 0.3631, 0.8479], ["O", 0.3007, 0.6857, 0.7474], ["O", 0.2972, 0.8371, 0.8162], ["Sr", 0.3777, 0.0875, 0.8023], ["Sr", 0.8013, 0.5805, 0.8825], ["Hf", 0.8467, 0.4904, 0.5684], ["O", 0.1784, 0.9971, 0.9275], ["Hf", 0.5182, 0.2434, 0.7488], ["O", 0.1469, 0.3155, 0.9648], ["Hf", 0.5599, 0.29, 0.8464], ["O", 0.7664, 0.4497, 0.8464], ["O", 0.2775, 0.6712, 0.5456], ["Sr", 0.1771, 0.1652, 0.5681], ["O", 0.0459, 0.5711, 0.584], ["Sr", 0.4947, 0.815, 0.571], ["O", 0.959, 0.0276, 0.5443], ["O", 0.6226, 0.734, 0.5443], ["Hf", 0.1709, 0.6303, 0.8905], ["Sr", 0.1734, 0.8228, 0.5766], ["O", 0.3365, 0.1857, 0.7657], ["O", 0.5205, 0.1592, 0.9143], ["Sr", 0.6171, 0.1305, 0.6859], ["Sr", 0.4538, 0.5377, 0.8454], ["O", 0.7623, 0.3034, 0.5861], ["Sr", 0.4958, 0.9365, 0.847], ["O", 0.6501, 0.8918, 0.9676], ["O", 0.5595, 0.1644, 0.6419], ["Sr", 0.0684, 0.1088, 0.7665], ["O", 0.3421, 0.5633, 0.5876], ["O", 0.8801, 0.7734, 0.819], ["O", 0.085, 0.0728, 0.8646], ["O", 0.5247, 0.3901, 0.8736], ["O", 0.6511, 0.2106, 0.8195], ["Sr", 0.1829, 0.5747, 0.8325], ["Sr", 0.3128, 0.1536, 0.8893], ["Sr", 0.8347, 0.1534, 0.5656], ["Sr", 0.0267, 0.7422, 0.9306], ["O", 0.5226, 0.904, 0.704], ["O", 0.2319, 0.4188, 0.6935], ["Sr", 0.9348, 0.3663, 0.945], ["Hf", 0.1605, 0.4843, 0.5694], ["O", 0.0078, 0.4342, 0.8656], ["Sr", 0.9602, 0.069, 0.6174], ["O", 0.2629, 0.7572, 0.9178]]}, "definitions": "The barrier for holes is the channel's valence edge less the insulator's, and that for electrons is the insulator's conduction edge less the channel's. By our own rule, the glass's valence edge passes over one filled level for every 20 anions, which in oxides usually puts it 0.2 to 0.7 eV under the highest, and with nitrogen can put it further. Its conduction edge passes over up to as many empty levels that are spread over fewer than ten atoms.", "run_times": ["r²SCAN and HSE06 on the channel's crystal (4 atoms): 11 s on 16 vCPUs (Intel Xeon).", "melt, quench and vibrations of the glass with PET-MAD, 6 runs (99 atoms): 2,639 to 2,759 s each on 4 vCPUs (AMD EPYC).", "r²SCAN relaxation of the glass in the DFT code, 6 runs (99 atoms): 403 to 711 s each on 16 vCPUs (AMD EPYC).", "levels of the glass in the DFT code, once with HSE06 and twice with dielectric-dependent PBE0, 6 runs (99 atoms): 349 to 619 s each on 16 vCPUs (AMD EPYC).", "melt and quench of the insulator on the channel with PET-MAD, 10 runs (287 atoms): 746 to 2,207 s each on 16 vCPUs (AMD EPYC, Intel Xeon).", "r²SCAN relaxation of the stack in the DFT code, 10 runs (377 atoms): 591 to 1,157 s each on 16 vCPUs (AMD EPYC, Intel Xeon)."]}